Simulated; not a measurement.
{"formula": "K3USn2Se6", "space_group": "C2/m", "property": "magnetic ordering temperature, exchange couplings and magnons", "method": {"name": "r²SCAN+rVV10 fit to collinear orders' energies, with a classical Monte Carlo", "program": "The DFT code and UppASD 6.0.2", "known_error": "Our tests had too few crystals with such spins to give its error."}, "notes": ["These values belong to the calculated collinear order, which may well not be the real one, and another order would have others.", "The couplings are from the energies of collinear orders, with the relaxed crystal held. 10 runs were made, in cells of up to 24 atoms. The k-meshes have 30 to 32 points.", "The Curie–Weiss temperature is much rougher than an ordering temperature, and can have the wrong sign where couplings compete.", "With the same couplings, quantum spins S would have mean-field and Curie–Weiss temperatures (S + 1)/S times as large as these classical ones.", "The remaining notes are on the crystal's structure and ground state.", "A partly filled 5f shell has several states in r²SCAN, and a calculation can end in one that is up to 0.1 eV per atom above the lowest, with another gap and another ranking of the magnetic orders.", "The ground state's moments on uranium are the spins alone, without the orbital moments that spin–orbit coupling brings. The real moments on uranium, and their order, may be quite different, or they may vanish.", "r²SCAN puts the filled 5f levels of uranium too high and the empty ones too low, so the real gap may be much wider than r²SCAN's.", "r²SCAN+rVV10 can choose the wrong magnetic order, or give one to a crystal that really has none."], "caution": "Some of these results are doubtful; see the notes after them.", "structure": {"cell": {"a": 7.474, "b": 12.929, "c": 7.775, "beta": 108.63}, "sites": [["K", "2a", 0, 0, 0], ["K", "4g", 0, 0.3249, 0], ["U", "2d", 0, 0.5, 0.5], ["Sn", "4h", 0, 0.1651, 0.5], ["Se", "4i", 0.2592, 0, 0.7085], ["Se", "8j", 0.2242, 0.3442, 0.7062]], "relaxed_in": "r²SCAN+rVV10", "starting_structure": "a calculated one from the Alexandria database"}, "values": {"neel_temperature_K": null}, "ground_state": {"method": "r²SCAN+rVV10", "program": "dft", "energy_above_hull_meV_per_atom": 0, "magnetic_order": "antiferromagnetic"}, "notes_on_the_results": {"notes": ["Because of the f moments of U, none of the figures below is given as a value.", "They are fitted to E = −Σ J e·e over pairs of unit vectors, so a positive J favours parallel spins. There are 4 couplings, out to 8.9 Å, which take in those of longer bonds. Of the couplings, 2 are too small to tell from none, and taken as none. The fit misses the energies by 0.13 meV per spin, where those energies span 5.0 meV per spin. So large a misfit could hide weak couplings that matter, so the results are rough. The spins are U 1.0 μB, as their shares of the net moment when all are parallel. Spin–orbit coupling is left out, and the functional describes the f moments of U badly, so what follows may be far from the truth.", "The chief couplings in meV, each with the first atom's number of such neighbours and how their spins lie: U–U −1.23 (2 at 7.47 Å, opposed), −1.17 (4 at 7.47 Å, half opposed).", "All of one atom's couplings add up to: U +2.46 meV. In such a sum each counts as positive where it favours this order. In the model, parallel spins lie 4.8 meV per spin above this order, with the structure held.", "Cooled in UppASD, the model ends in a spiral or canted state, 0.56 meV per spin below this order. That gain is 31.2% of the cooled state's energy. In that state the U–U pairs at 7.47 Å that are parallel in this order have a mean cosine of −0.50, and the U–U pairs at 7.47 Å that are opposed in this order have a mean cosine of −0.50.", "In a classical Monte Carlo (UppASD) the cooled state orders at 4.3 K, against 14 K in mean field. That state isn't the collinear order that was calculated. In one direction its order has next to no stiffness, since its layers or chains are hardly coupled or since couplings cancel, and a lone layer or chain of such spins never quite orders. So the Monte Carlo's figure is only an estimate: the temperature at which the order spreads across the finite sample that was simulated, or across one of its layers. Whether and where the real crystal orders would depend on its anisotropy and on quantum fluctuations, which are left out. The Curie–Weiss temperature is −28 K for these classical spins."]}, "run_times": {"this_property": ["r²SCAN+rVV10 single point, 10 runs (24 atoms, spin-polarised): from 24 s to 67 s (both of those: 32 k-points) on 16 vCPUs (Intel Xeon), summing to 6.0 min.", "UppASD, classical Heisenberg Monte Carlo temperature scan with the model's ground state (2 spins and 6 couplings per cell, supercells of some thousands of spins): 38 s on 16 vCPUs (Intel Xeon).", "Together these used 1.8 vCPU-hours."]}}